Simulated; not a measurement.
{"formula": "Ba4MgSi2N6", "space_group": "Fddd", "property": "point defect", "of": {"defect": "Si on Mg's site"}, "method": {"name": "r²SCAN supercell at one k-point, searched from several starting structures in PBEsol, relaxed in VASP, given its energies by single points in our DFT code, corrected for its size, and set against HSE06's band edges", "program": "VASP 6.6.1 for the supercells' structures, with our DFT code for their energies, our DFT code for the band edges and the permittivity, and pydefect 0.10.1 for the correction", "known_error": "This sort of defect wasn't checked systematically, but donors' levels deeper than 0.1 eV were 0.4 eV from measured ones on average, and anion vacancies' 0.6 eV; formation energies were 0.5 eV off for Schottky and Frenkel pairs, nearly all in halides, and a like calculation of neutral oxygen vacancies was 0.8 eV off. All those tests but the oxygen vacancies' had VASP's energies for the supercells, and not our DFT code's. The cells weren't relaxed again in our DFT code, which would usually change the energies only slightly. A capture's relaxation and emission peak are more sensitive to that."}, "notes": ["Charges from +2 to 0 were calculated, in a supercell of 78 atoms whose images lie 11.4 Å apart. There, at one mean-value k-point, away from Γ, VASP relaxed nine defect structures with PBEsol, and then, with r²SCAN, the best at each charge that the defect held. A relaxation stops, often at its first step in the second functional, once it is predicted to gain under 4 meV more in the first or 8 meV in the second, and that gain is counted. One that runs out of steps may have up to 50 meV left. The size correction (after Kumagai and Oba) uses a static permittivity of 19 to 26 by axis.", "The remaining notes are on the crystal's structure and ground state.", "The gap in r²SCAN is typically 20 to 30% too narrow, by our tests."], "caution": "Some of these results are doubtful; see the notes after them.", "structure": {"origin_choice": 2, "cell": {"a": 7.89, "b": 11.363, "c": 20.414}, "sites": [["Ba", "16g", 0.125, 0.125, 0.2938], ["Ba", "16g", 0.125, 0.125, 0.4749], ["Mg", "8a", 0.125, 0.125, 0.125], ["Si", "16e", 0.4671, 0.125, 0.125], ["N", "16f", 0.125, 0.5099, 0.125], ["N", "32h", 0.0855, 0.3705, 0.4431]], "relaxed_in": "r²SCAN", "starting_structure": "a calculated one from the Materials Project"}, "values": {"host_band_gap_eV": 2.56, "stable_charges": [2, 1, 0], "further_charges_may_be_stable": true, "transition_levels": [{"charges": "+2/+1", "above_valence_band_eV": 1.67, "below_conduction_band_eV": 0.89}, {"charges": "+1/0", "above_valence_band_eV": 1.73, "below_conduction_band_eV": 0.82}], "formation_energy_with_fermi_level_at_valence_band_top_eV": {"+2": -0.64, "+1": 1.03, "0": 2.77}, "formation_energy_with_fermi_level_in_mid_gap_eV": 1.92, "growth_for_these_energies": {"favours_the_defect": "most", "chemical_potentials_from_elements_at_0_K_eV": {"Si": -1.82, "Mg": -0.31}, "in_equilibrium_with": ["elemental Ba", "solid BaSiN₂ from the Materials Project"]}, "opposite_growth": {"chemical_potentials_from_elements_at_0_K_eV": {"Si": -3.19, "Mg": -0.85}, "in_equilibrium_with": ["N₂ gas at 1000 K and 1 bar", "solid Mg₃N₂ from the Materials Project", "solid Ba₁₂N₇ from our own calculations"], "adds_to_formation_energy_eV": 0.83}, "unpaired_electrons": {"+2": 0, "+1": 1, "0": 0}, "capture_of_a_carrier": {"charge_before": 1, "captures": "hole", "zero_phonon_line_eV": 1.67, "relaxation_energy_eV": 1.27, "mean_phonon_energy_meV": 41, "huang_rhys_factor": 31.2, "classical_barrier_to_nonradiative_capture_eV": 0.03, "emission_peak_if_radiative_eV": null, "emission_width_at_300_K_eV": null}}, "ground_state": {"method": "r²SCAN", "program": "our DFT code", "energy_above_hull_meV_per_atom": 0, "magnetic_order": "none"}, "notes_on_the_results": {"notes": ["Aligned by the mean electrostatic potential, HSE06's valence-band top lies 0.51 eV below r²SCAN's, and its conduction-band bottom 0.16 eV above r²SCAN's, whose gap is 1.89 eV with the supercell's settings. Unless it is said below, a deep level stays put while those edges move, so its depth changes by that edge's shift.", "The formation energies and levels are from single points in our DFT code with r²SCAN, at the same k-point, on the structures that VASP relaxed: the perfect cell's and the defect's at charges of +2, +1 and 0. The elements' energies are our DFT code's too, as the chemical potentials are. The structures, the spins, the orbitals that decide which states count and the relaxation that follows a capture are VASP's. So are r²SCAN's own gap and band edges above.", "At a charge of +2, it has 4 N at 1.83 Å, where Mg had 4 N at 2.17 Å. At a charge of +1, with one unpaired electron and 61% of the atoms' spin on one Si and two N, it has 3 N at 1.74 to 1.79 Å, where Mg had 4 N at 2.17 Å (of which 1 N is now 3.00 Å away), and lies 0.5 Å off the site. At a charge of 0, it has 3 N at 1.81 to 1.88 Å, where Mg had 4 N at 2.17 Å (of which 1 N is now 3.06 Å away), and lies 0.6 Å off the site.", "At a charge of +1 the defect can capture a hole from the valence-band top, which frees 1.67 eV. The atoms then move, by 7.0 amu^½ Å in mass-weighted distance, and give 1.27 eV to phonons, so the emission peaks at 0.40 eV. Of that relaxation, 0.21 eV is the correction for the cell's size, mostly for the ions' polarisation beyond it. The motion and its forces are only those within the cell. By the forces that set off that motion, the phonons' mean energy is 41 meV, and so the Huang–Rhys factor is 31. That makes the band 0.53 eV wide at half its height in the cold, and 0.66 eV at 300 K. The two states' parabolas cross 0.03 eV up, which is the classical barrier to capture without light. Any error in HSE06's gap passes into these energies. Stiff modes rule the phonons' mean energy, so the Huang–Rhys factor is a lower bound. By these energies so much of what the capture frees goes to phonons that it would hardly give light, so its peak and width are only for information. In our tests in GaN, this method's emission peaks were 0.15 to 0.9 eV too low.", "No run was made at a negative charge, since the search stops where PBEsol shows no level of the defect's own for more electrons, so such a state isn't ruled out.", "N₂ is taken as no richer than at 1000 K and 1 bar, and all else is at 0 K. With the Fermi level less than 0.32 eV above the valence-band top its energy is below zero, so it would form until it had pushed the Fermi level back.", "The charge +1 is stable by only 0.03 eV, which is within this method's error, so it may not be stable at all. Only the nearest neighbours are listed, so longer bonds may be left out. HSE06 often makes so wide a gap too narrow, by a few tenths of an eV or, in the widest, by over 2 eV, so levels may lie further from one edge or both than is given, and one just inside the true gap may be missed. The edges' error also passes into the formation energies of charged states, and of those with a shallow or localised carrier."]}, "run_times": {"this_property": ["Our DFT code, r²SCAN single point, 5 runs: from 19 s (26 atoms, 24 k-points) to 2.4 min (78 atoms, 1 k-point, spin-polarised, charged cell) on 4 vCPUs, summing to 6.3 min.", "Our DFT code, HSE06 single point with band energies (26 atoms, 24 k-points, bands at 3 k-points): 3.1 min on 16 vCPUs (AMD EPYC).", "Our DFT code, r²SCAN single point with band energies (26 atoms, 63 k-points, bands at 4 k-points): 8 s on 16 vCPUs (AMD EPYC).", "Our DFT code, r²SCAN DFPT Γ-point phonons, permittivity and Born charges with their ground state (26 atoms, 45 k-points, further k-points of its own for the field's response): 74 s on 16 vCPUs (AMD EPYC).", "pydefect, finite-size charge corrections, 9 runs: 2 to 3 s each on 4 vCPUs (AMD EPYC), summing to 21 s.", "Its runs, timed or not, include those on the perfect crystal, and any on an element, but not those behind its hull of competing phases."]}}